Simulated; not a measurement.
{"formula": "Cs3RbCd2H8", "space_group": "P-3m1", "property": "effective masses", "method": {"name": "r²SCAN without spin–orbit coupling or phonons, as the bare bands' conductivity masses, averaged over each edge's carriers at 300 K", "program": "The DFT code and BoltzTraP2 26.3.1", "known_error": "In our tests against HSE06 with spin–orbit coupling, r²SCAN's mean masses were 8% off for the electrons of 12 semiconductors and 13% off for the holes of nine, which were mostly too light."}, "notes": ["A carrier's mass is the harmonic mean over directions.", "The distance to the next band is the least at one k-point, among the states within 0.1 eV of the edge.", "The remaining notes are on the crystal's structure and ground state.", "The gap in r²SCAN is typically 20 to 30% too narrow, by our tests."], "values": {"electron_mass_mₑ": 0.53, "electron_masses_by_direction_mₑ": {"in the ab plane": 0.55, "along c": 0.49}, "electron_density_of_states_mass_mₑ": 1.4, "effective_density_of_conduction_states_at_300_K_per_cm3": 4.2e+19, "conduction_bottom_at": "M", "distance_to_the_next_conduction_band_eV": 0.2, "hole_mass_mₑ": 1.5, "hole_masses_by_direction_mₑ": {"in the ab plane": 3.7, "along c": 0.69}, "hole_density_of_states_mass_mₑ": 1.8, "effective_density_of_valence_states_at_300_K_per_cm3": 5.9e+19, "valence_top_at": "Γ", "distance_to_the_next_valence_band_eV": 0.24}, "structure": {"cell": {"a": 6.624, "c": 8.69}, "sites": [["Cs", "1a", 0, 0, 0], ["Cs", "2d", "1/3", "2/3", 0.3201], ["Rb", "1b", 0, 0, 0.5], ["Cd", "2d", "1/3", "2/3", 0.7792], ["H", "2d", "1/3", "2/3", 0.9847], ["H", "6i", 0.1847, 0.8153, 0.6982]], "relaxed_in": "r²SCAN", "starting_structure": "a calculated one from the Alexandria database"}, "ground_state": {"method": "r²SCAN", "program": "dft", "energy_above_hull_meV_per_atom": 23, "magnetic_order": "none"}, "run_times": {"this_property": ["r²SCAN single point with band energies, 2 runs (14 atoms, 36 k-points): 15 s (bands at 24 k-points) and 19 s (bands at 31 k-points) on 4 vCPUs (Intel Xeon).", "r²SCAN single point with band energies, 4 runs (14 atoms, 36 k-points): from 9 s (bands at 252 k-points) to 23 s (bands at 182 k-points) on 16 vCPUs, summing to 58 s.", "BoltzTraP2, band interpolation and Boltzmann transport (14 atoms, 7 bands, 449 irreducible k-points): 15 s on 4 vCPUs (AMD EPYC).", "Together these used 19 vCPU-minutes."]}}